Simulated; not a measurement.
{"formula": "Rh6PtCu", "space_group": "C2/m", "property": "orbital make-up of the electronic states", "method": {"name": "r²SCAN, with Löwdin's projections of the states", "program": "our DFT code", "known_error": "In our tests on 61 crystals, our DFT code and VASP agreed within 0.05 eV on a centre and 1 point on a share nine times in ten, but another choice of orbitals often changes a share by 10 to 60% of itself, and typically moves a centre by 0.1 eV, or by 0.3 for an early metal's d and 0.7 for a metal's p."}, "notes": ["Our DFT code projects the states on free atoms' orbitals, made orthogonal by Löwdin's method, and our own script averages over energy, so counts and shares are approximate.", "A shell's centre is the mean energy of the middle 80% of its filled states, over all its element's atoms, and its marks are the means around their 10% and 90% points. Its count includes its share of the bonds, so a formally empty shell has one too.", "Energies are from the Fermi level, and states are counted down to −12 eV. A shell may have gaps between its marks, so its centre is a mean and needn't be a level. Weight in a distant band can pull a mark far out, and the centre too.", "Densities of states are of both spins, and are converged to about 5%, except beside narrow peaks and in dips. Those at the Fermi level are averaged over about 0.1 eV, so beside a steep edge they take in its tail.", "The rest of the states lies in shells that aren't named, such as most elements' outer s, or in no orbital, as between the atoms. Most metals' empty p shells aren't projected on, so their neighbours' counts and shares take in part of that weight.", "These states are calculated without spin–orbit coupling, which would split Pt 5d."], "structure": {"cell": {"a": 8.481, "b": 3.802, "c": 7.593, "beta": 116.54}, "sites": [["Rh", "4i", 0.2452, 0, 0.8677], ["Rh", "4i", 0.2525, 0, 0.3805], ["Rh", "4i", 0.4994, 0, 0.7491], ["Pt", "2a", 0, 0, 0], ["Cu", "2c", 0, 0, 0.5]], "relaxed_in": "r²SCAN", "starting_structure": "a calculated one from the Alexandria database"}, "values": {"filled_shells": {"Rh 4d": {"electrons_per_atom": 8.2, "centre_eV": -2.94, "lower_mark_eV": -5.5, "upper_mark_eV": -0.6}, "Pt 5d": {"electrons_per_atom": 8.8, "centre_eV": -4.08, "lower_mark_eV": -6.0, "upper_mark_eV": -1.1}, "Cu 3d": {"electrons_per_atom": 9.7, "centre_eV": -2.65, "lower_mark_eV": -4.3, "upper_mark_eV": -1.1}}, "states_at_the_fermi_level_per_eV_per_atom": 1.17, "mean_states_per_eV_per_atom_in_ranges_from_the_fermi_level": {"−1.5 to 0 eV": 1.34, "−0.3 to 0 eV": 1.15, "0 to 0.3 eV": 1.29, "0 to 1.5 eV": 0.87}, "shares_at_the_fermi_level_percent": {"Rh 4d": 79, "Pt 5d": 12, "Cu 3d": 5, "the rest": 5}, "states_at_the_fermi_level_per_eV_per_atom_of_its_element": {"Rh 4d": 1.23, "Pt 5d": 1.08, "Cu 3d": 0.45}}, "ground_state": {"method": "r²SCAN", "program": "our DFT code", "energy_above_hull_meV_per_atom": 54, "magnetic_order": "none"}, "notes_on_the_results": {"notes": ["Within 1.5 eV of the Fermi level the density of states, per eV and atom and averaged over about 0.1 eV, is highest (1.58) at −1.05 eV. Within 1.5 eV of the Fermi level it is lowest (0.25) at +1.45 eV."]}, "run_times": {"this_property": ["Our DFT code, r²SCAN single point with density of states (8 atoms, 11×11×11 k-mesh, 20×20×20 k-mesh for the density of states): 3.5 min on 16 vCPUs (Intel Xeon)."]}}